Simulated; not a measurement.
{"formula": "Sc2CoGe3", "space_group": "Cm", "property": "electric field gradients and quadrupole couplings", "method": {"name": "r²SCAN", "program": "dft", "known_error": "In our tests on 74 crystals, 83 quadrupole couplings of various elements lay typically 10% from the measured ones, and within 25% four times in five, though small ones can be far off."}, "notes": ["The gradients are for atoms at rest. Vzz is the tensor's principal value of largest size. A coupling is the size of eQVzz/h, for the isotope's tabulated quadrupole moment Q (Stone, IAEA, INDC(NDS)-0833, 2021). A site's number counts its element's sites in the structure's order.", "The remaining notes are on the crystal's structure and ground state.", "r²SCAN puts the magnetic metals Cr, Fe and Co too low in energy beside many of their compounds, so one that has been made can seem unstable, most of all where that element is among its competing phases."], "caution": "Some of these results are doubtful; see the notes after them.", "values": {"sites": {"Sc1": {"Vzz_1e21_V_per_m2": -1.51, "asymmetry": 0.0, "Vzz_axis": "towards a neighbouring Ge", "isotope": "45Sc", "quadrupole_coupling_size_MHz": 8.02, "highest_NQR_line_MHz": 1.72}, "Sc2": {"Vzz_1e21_V_per_m2": -2.81, "asymmetry": 0.65, "Vzz_axis": "towards a neighbouring Co", "isotope": "45Sc", "quadrupole_coupling_size_MHz": 14.9, "highest_NQR_line_MHz": 3.06}, "Co": {"Vzz_1e21_V_per_m2": -2.16, "asymmetry": 0.52, "isotope": "59Co", "quadrupole_coupling_size_MHz": 21.9, "highest_NQR_line_MHz": 4.56}, "Ge1": {"Vzz_1e21_V_per_m2": -9.43, "asymmetry": 0.2, "isotope": "73Ge", "quadrupole_coupling_size_MHz": 44.7, "highest_NQR_line_MHz": 7.42}, "Ge2": {"Vzz_1e21_V_per_m2": -3.81, "asymmetry": 0.55, "isotope": "73Ge", "quadrupole_coupling_size_MHz": 18.0, "highest_NQR_line_MHz": 2.93}, "Ge3": {"Vzz_1e21_V_per_m2": -16.7, "asymmetry": 0.65, "isotope": "73Ge", "quadrupole_coupling_size_MHz": 79.1, "highest_NQR_line_MHz": 12.7}}}, "structure": {"cell": {"a": 9.809, "b": 4.079, "c": 6.507, "beta": 129.71}, "sites": [["Sc", "2a", 0, 0, 0], ["Sc", "2a", 0.1162, 0, 0.5992], ["Co", "2a", 0.3779, 0, 0.5534], ["Ge", "2a", 0.3854, 0, 0.1971], ["Ge", "2a", 0.667, 0, 0.9254], ["Ge", "2a", 0.7438, 0, 0.4244]], "relaxed_in": "r²SCAN", "starting_structure": "a calculated one from the Alexandria database"}, "ground_state": {"method": "r²SCAN", "program": "dft", "energy_above_hull_meV_per_atom": 91, "magnetic_order": "none"}, "notes_on_the_results": {"notes": ["At Co, Ge1, Ge2 and Ge3, a coarser mesh of k-points may change the gradient by up to a quarter, or by 0.04 × 10²¹ V/m² where it is small."]}, "run_times": {"this_property": ["r²SCAN single point with electric field gradients, 2 runs (6 atoms): 22 s (1,792 k-points) and 42 s (4,160 k-points) on 16 vCPUs (AMD EPYC)."]}}